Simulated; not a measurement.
{"formula": "RaYb2F8", "space_group": "C2/m", "property": "magnetic ground state among collinear orders", "method": {"name": "r²SCAN", "program": "dft", "known_error": "On compounds of Ce, Yb and the actinides in our tests, it told rightly whether a magnet has a net moment or is an antiferromagnet in 29 of 41, and gave moments to 30 of 43 that have no magnetic order."}, "notes": ["The moments are spins alone, and a site's is that within a sphere whose radius is about 0.4 of its atom's shortest bond.", "The values with spin–orbit coupling rest on a further run, with no atom moved and the spins started along c. All the others leave it out.", "One compound that might be among its lowest competing phases, Ra₄Yb₃F₁₇ (structure by analogy, space group P1, with 48 atoms in its primitive cell), went uncalculated, so the energy above the hull may be too low.", "Nearly all the compounds of Ra from which the hull is built are copies of like elements' compounds, so a missing competing phase is likelier than usual.", "r²SCAN binds trivalent Yb too weakly, by about 0.6 eV for each Yb atom beyond its usual error, and divalent YbCl₂ by 0.4, in our tests against measurement. It also puts Yb's filled 4f levels too high, which narrows the gap of a compound of divalent Yb or closes it.", "Beside the open 4f shell of trivalent Ce, Eu or Yb, the gap in r²SCAN usually opens at the 4f levels, and was 4 to 8 times too narrow in our tests on five oxides.", "With spin–orbit coupling a gap in r²SCAN is usually too narrow, so it needn't be nearer the real one than the gap without."], "caution": "Some of these results are doubtful; see the notes after them.", "structure": {"cell": {"a": 6.926, "b": 10.541, "c": 4.273, "beta": 98.36}, "sites": [["Ra", "2a", 0, 0, 0], ["Yb", "4h", 0, 0.3254, 0.5], ["F", "4g", 0, 0.2678, 0], ["F", "4i", 0.3981, 0, 0.2339], ["F", "8j", 0.1873, 0.1433, 0.5594]], "relaxed_in": "r²SCAN", "starting_structure": "a guess, made by putting other elements into another crystal's structure, with its cell estimated from like compounds, by learned potentials and a fit to DFT's volumes"}, "values": {"magnetic_order": "ferromagnetic", "kind_of_order_is_decided_in_this_method": false, "net_moment_μB_per_formula_unit": 2.0, "magnetisation_T": 0.15, "site_moments_μB": {"Yb": 0.97}, "with_spin_orbit": {"sizes_of_spin_moments_μB": {"Yb": 0.89}, "net_spin_moment_μB_per_formula_unit": 1.84}, "without_it_on_the_same_k_points": {"sizes_of_spin_moments_μB": {"Yb": 0.97}, "net_spin_moment_μB_per_formula_unit": 2.0}, "list_of_orders": [{"order": "spins opposed in none of the Yb–Yb pairs at 3.68 Å, all at 3.81 Å and none at 4.27 Å", "energy_meV_per_magnetic_atom": -0.1}, {"order": "spins opposed in all of the Yb–Yb pairs at 3.68 Å, none at 3.81 Å and none at 4.27 Å", "energy_meV_per_magnetic_atom": 0.0}, {"order": "spins opposed in all of the Yb–Yb pairs at 3.68 Å, all at 3.81 Å and none at 4.27 Å", "energy_meV_per_magnetic_atom": 0.0}, {"order": "parallel spins", "energy_meV_per_magnetic_atom": 0}, {"order": "spins opposed in none of the Yb–Yb pairs at 3.68 Å, all at 3.81 Å and all at 4.27 Å", "energy_meV_per_magnetic_atom": 0.1}]}, "ground_state": {"method": "r²SCAN", "program": "dft", "energy_above_hull_meV_per_atom": 0}, "notes_on_the_results": {"notes": ["By their coarse meshes of k-points, the list's energies can be several meV off.", "The lowest orders that were compared lie within 1 meV per magnetic atom of each other, so in this method the crystal would order only below about 10 K, if at all, unless other pairs of spins couple more strongly.", "The magnetic order is undecided, since the lowest states are too close to rank with confidence. One of them has opposed spins and no net moment, and the values are for another. The pairs that F bridges at over 140° are Yb–F–Yb at 4.27 Å (148°).", "This is the lowest state found from 13 collinear starts. The list's distances and energies, per Yb, are from rougher runs with fewer k-points, on the structure relaxed from parallel spins. The differences below zero are too small for those runs to tell, and the lowest had no final run. In the rougher runs, an opposed order at +0.2 meV per Yb has a gap in r²SCAN that is 0.05 eV wider than parallel spins'. The list leaves out further states, from +0.1 up."]}}